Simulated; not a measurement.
{"formula": "Nb2VSe4", "space_group": "C2/m", "property": "plasma frequency and Fermi velocity", "method": {"name": "r²SCAN", "program": "The DFT code and BoltzTraP2 26.3.1", "known_error": "In our tests on 28 metals, its plasma frequencies missed the measured ones by 13% in the median and were mostly too high, most of all in the magnets Fe and FeSn, at 1.7 and 2.6 times the measured."}, "notes": ["BoltzTraP2 interpolated the bands from 1093 irreducible k-points. The sums over the Fermi surface are at 300 K, without spin–orbit coupling, averaged over magnetic domains. The plasma frequency is Drude's, unscreened. All electrons are taken to have one mean free path λ, which isn't calculated. Correlations that make electrons heavier are left out.", "These are the figures of the magnetic order that is given, and can change much with that order.", "The remaining notes are on the crystal's structure and ground state.", "Without a U, r²SCAN can turn an insulating sulfide or selenide with moments into a metal, as r²SCAN did GaV₄S₈ in our tests, though most such metals had no gap in HSE06 either.", "r²SCAN can give a metal moments that are too large, or that the real one lacks, and can choose the wrong order."], "caution": "The crystal's structure or ground state is in some doubt; see the notes after the results.", "structure": {"cell": {"a": 13.822, "b": 3.533, "c": 6.338, "beta": 115.88}, "sites": [["Nb", "4i", 0.2563, 0, 0.321], ["V", "2a", 0, 0, 0], ["Se", "4i", 0.1024, 0, 0.447], ["Se", "4i", 0.3632, 0, 0.022]], "relaxed_in": "r²SCAN", "starting_structure": "a calculated one from the Materials Project"}, "values": {"plasma_frequency_eV": 1.59, "rms_fermi_velocity_1e5_m_per_s": 2.52, "resistivity_times_mean_free_path_1e-16_ohm_m2": 52.8, "lowest_plasma_frequency_eV": 1.01, "highest_plasma_frequency_eV": 2.17, "resistivity_times_mean_free_path_along_best_axis_1e-16_ohm_m2": 32.0, "resistivity_times_mean_free_path_along_worst_axis_1e-16_ohm_m2": 112}, "ground_state": {"method": "r²SCAN", "program": "dft", "energy_above_hull_meV_per_atom": 16, "magnetic_order": "antiferromagnetic"}, "notes_on_the_results": {"notes": ["The plasma frequency is 2.17 eV along b, 1.36 at 22° from the normal to the bc plane and 1.01 at 22° from c, with a root mean square of 1.59.", "The resistivity times λ is 32.0 × 10⁻¹⁶ Ω m² along b, 60.3 at 18° from the normal to the bc plane and 112 at 18° from c, with a harmonic mean of 52.8.", "The remaining notes are on the crystal's structure and ground state.", "In its magnetic order, a distortion shifts atoms by up to 0.01 Å, which is averaged out in the structure that is given."]}, "run_times": {"this_property": ["r²SCAN single point with band energies, 6 runs (14 atoms, 336 k-points, spin-polarised): from 50 s (bands at 170 k-points) to 99 s (bands at 547 k-points) on 16 vCPUs, summing to 7.7 min.", "BoltzTraP2, band interpolation and Boltzmann transport, 3 runs (14 atoms, 10 bands): from 3 s (170 irreducible k-points) to 7 s (1,093 irreducible k-points) on 4 vCPUs (AMD EPYC), summing to 13 s.", "Together these used 2.1 vCPU-hours."]}}